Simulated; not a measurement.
{"fragment": "CCHCHCCCO", "formula": "C6H2O", "face": "Ir(211)", "about": "Part of a network of reactions for the thermal atomic layer deposition of Ir on itself. The slab was cut from the crystal at rev-vdW-DF2's lattice (a = 3.859 Å), and is 8.5 Å thick, with its lowest 50% of atoms held. It has (111) terraces three atoms wide, between (100) steps. In rev-vdW-DF2's tests of this slab with Cl, CO and an adatom, a finer k-mesh than the energies' moved an energy of adsorption by up to 0.008 eV (0.4%), a wider cell (where the site was the same) by 0.009 eV (0.5%), and more held layers by 0.02 eV (1.2%), where the percentages are of those energies' mean size.", "method": "Plane-wave PAW DFT. rev-vdW-DF2 made the structures and vibrations, from starts that learned potentials proposed, and r²SCAN+rVV10, optB88-vdW and RPBE are single points on those structures. optB88-vdW is close kin to rev-vdW-DF2, so their agreement shows little, and RPBE has no dispersion, so it binds large fragments too weakly. A star marks what is adsorbed. Each fragment is alone in its cell on a clean face, where a film that grows is crowded and rough. Energies are electronic, with no zero-point energy unless they say so. The slab is Ir72, with its lowest 36 atoms held, in a cell of 1.09 nm² by 25 Å, with a dipole correction. Its k-mesh is 2×2 shifted for structures and 3×3 shifted for energies, which are extrapolated from a Gaussian smearing of 0.2 eV. Each energy had a search for lower electronic states. rev-vdW-DF2's also tested for a magnet, and the other methods have spin only where it found one. Free molecules and solids were relaxed in rev-vdW-DF2 too, in cells and meshes of their own, and each method has one cutoff for them and the slab. Atoms count as bonded within 1.22 times the sum of their covalent radii plus 0.1 Å, and hollows of different stacking aren't told apart. Wavenumbers are with the slab held still, so by the reduced mass the stretch of a bond to one of its atoms is too low, by up to about half where that atom is much the lighter.", "search": "The learned potential PET-MAD relaxed 112 starts, which were made by docking it at random sites. It then tried 96 changes to the lowest. Another learned potential relaxed 144 more starts. DFT relaxed 5 of the proposed structures.", "known_errors": ["Against 9 binding energies of H, O and small molecules on Ru, Rh and Ir, derived from measurements, the mean absolute error was 0.33 eV (29% of the mean size) in rev-vdW-DF2, 0.49 (43%) in r²SCAN+rVV10, 0.33 (29%) in optB88-vdW and 0.29 (25%) in RPBE. In rev-vdW-DF2, all of them were too strong. RPBE's error is mostly that of NH₃ and two alkanes, which it binds too weakly or not at all. In rev-vdW-DF2, 7 differences between them of over 0.2 eV (0.61 on average) were 25% off, and 100% had the right sign. So rev-vdW-DF2 missed our pass mark (0.2 eV and 25%, with differences under 50% off and 85% right in sign). Trends between faces are barely tested. No measured case had a halogen, a precursor or a large ligand, or was on Mo or a compound.", "A random 75 early fragments were searched again, about three times as hard and from another seed. In rev-vdW-DF2 that found a state over 0.1 eV lower (3% of a mean formation energy) in 6 of them, by at most 0.8 eV. The larger ones among them had had about 50 to 65 starts on PET-MAD, where later ones have 112."], "first_starts_that_became_something_else_on_PET-MAD": {"CCHCHCCC* + O*": 3, "cyclo[C(O)CCCHCHC]*": 2, "CCHCCCCO* + H*": 1, "CHCCHCCCO*": 1}, "formation_energy_eV": {"reaction": "6 CH4(g) + H2O(g) → CCHCHCCCO* + 12 H2(g)", "rev-vdW-DF2": 6.71, "r²SCAN+rVV10": 7.36, "optB88-vdW": 6.98, "RPBE": 9.03, "range": "2.32 eV, 31% of their mean size (0.65 eV without RPBE)", "signs": "agree"}, "in_rev-vdW-DF2": {"bonded": "C to 3 Ir; C to 1 Ir (×3); C to 2 Ir (×2)", "bonds_to_the_slab_Å": {"C1–Ir(s)": [1.98, 2.01, 2.1], "C2–Ir(s)": [2.35], "C4–Ir(s)": [2.19], "C6–Ir(s)": [2.04, 2.16], "C7–Ir(s)": [2.06, 2.15], "C8–Ir(s)": [2.06]}, "own_bonds_Å": {"C1–C2": 1.46, "C2–H3": 1.1, "C2–C4": 1.47, "C4–H5": 1.09, "C4–C6": 1.44, "C6–C7": 1.44, "C7–C8": 1.44, "C8–O9": 1.19}, "bader_charge_e": -0.79, "bader_charges_e": {"C1": -0.34, "C2": -0.06, "H3": 0.09, "C4": -0.06, "H5": 0.08, "C6": -0.18, "C7": -0.17, "C8": 0.91, "O9": -1.05}, "work_function_eV": {"clean": 5.53, "with_it": 5.33}, "d_band_centre_of_the_bonded_atoms_when_clean_eV": -2.09, "largest_move_of_a_slab_atom_Å": 0.18, "wavenumbers_cm-1": "76 159 227 292 325 379 408 422 435 452 496 548 559 676 708 796 844 888 977 1067 1104 1219 1263 1367 1818 3029 3061", "poses_and_their_eV_above_it_on_the_structures_mesh": [["C to 3 Ir; C to 1 Ir (×3); C to 2 Ir (×2)", 0.0], ["C to 3 Ir; C to 1 Ir; C to 2 Ir (×2)", 0.1], ["C to 3 Ir; C to 1 Ir (×3); C to 2 Ir (×2)", 0.15], ["C to 3 Ir; C to 1 Ir (×2); C to 2 Ir", 0.2], ["C to 3 Ir; C to 1 Ir (×2); C to 2 Ir", 0.3]], "structure_Å": "C1 0.00 0.00 0.12; C2 -0.60 -0.67 1.27; H3 -1.04 -0.06 2.07; C4 0.20 -1.85 1.63; H5 0.20 -2.26 2.64; C6 1.23 -2.14 0.67; C7 2.39 -2.99 0.66; C8 2.71 -4.00 1.63; O9 3.18 -4.25 2.69; Ir(s) -1.16 0.43 -1.42; Ir(s) 1.04 -1.29 -1.17; Ir(s) 1.34 1.32 -0.58; Ir(s) -2.49 -1.36 0.06; Ir(s) -0.54 -3.22 0.09; Ir(s) 3.16 -3.00 -1.25; Ir(s) 1.67 -4.93 0.10"}, "run_times": ["a search for a fragment's poses with the learned potential PET-MAD (81 atoms): 992 s on 16 vCPUs (Intel Xeon).", "relaxations with a learned potential, and not DFT (81 atoms): 30 s on one shared H100.", "rev-vdW-DF2 relaxation of a slab, 6 runs (72 to 81 atoms): 37 to 180 s each on 16 vCPUs (AMD EPYC, Intel Xeon).", "rev-vdW-DF2 single point on a slab, with a search for lower electronic states, 3 runs (72 to 81 atoms): 23 to 361 s each on 16 vCPUs (AMD EPYC).", "r²SCAN+rVV10 single point on a slab, with a search for lower electronic states, 2 runs (72 to 81 atoms): 120 to 162 s each on 16 vCPUs (AMD EPYC).", "optB88-vdW single point on a slab, with a search for lower electronic states, 2 runs (72 to 81 atoms): 48 to 70 s each on 16 vCPUs (AMD EPYC).", "RPBE single point on a slab, with a search for lower electronic states, 2 runs (72 to 81 atoms): 37 to 71 s each on 16 vCPUs (AMD EPYC).", "rev-vdW-DF2 force constants of an adsorbate by finite differences in the DFT code, 2 runs (81 atoms): 479 to 703 s each on 16 vCPUs (AMD EPYC)."]}